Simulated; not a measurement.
{"molecule": "GaCl2(OMe)", "what": "The cross section and rate for the ionisation of dichloro(methoxo)gallium by electrons, with its polarisability, in the gas", "formula": "CH3Cl2GaO", "ligands": {"OMe": "methoxo"}, "about": "Each species is calculated as one molecule in vacuum, in its lowest form found. Molecules are chosen to fill series, and some have never been made.", "series": ["The ions of MCl2(OMe), in the gas", "The ions of Ga(OMe)X2, in the gas", "The ions of GaCl2X, in the gas", "The ions of GaClₙ(OMe), in the gas", "The ions of GaCl₃₋ₙ(OMe)ₙ, in the gas"], "method": {"structure": "The lowest form found of the neutral, a singlet, from starts that the learned potential OrbMol-v2 proposed. It was relaxed in ωB97X-D3(BJ), in PySCF.", "cross_section": "The binary-encounter-Bethe (BEB) model of Kim and Rudd (Phys. Rev. A 50, 3954), a formula with no fitted constant, on the binding and kinetic energies of Hartree–Fock orbitals from PySCF 2.15.1. Those are in def2-TZVP. The level with the largest share (96%) of the orbital that ωB97X-D3(BJ)'s ion lacks is moved to ωB97M-V's vertical ionisation energy, as is any that lies above that, and the others keep Hartree–Fock's energies, which are often too deep. The rates depend strongly on those levels, so they're rougher than the peak. It's the total over all the ions that a collision gives, but leaves out excitation followed by autoionisation. Orbitals of like energies are listed together. Atoms beyond Ne have that basis uncontracted, and SBKJC core potentials, after Huo and Kim (Chem. Phys. Lett. 319, 576). Ionisation from those cores is left out.", "on_G₀W₀'s_levels": "The same sum, on ωB97X-D3(BJ)'s orbitals in that basis, with their binding energies from PySCF's G₀W₀ (density-fitted, by analytic continuation), and with no level moved. Each estimates a band of the photoelectron spectrum, without spin–orbit coupling, though beyond about 20 eV a real band often breaks up into satellites. Levels that DFT puts deeper than 40 eV only keep DFT's energies, and are marked so. A level's make-up is Löwdin's, in the free atoms' orbitals.", "dipole_and_polarisability": "ωB97M-V without its VV10 term, in PySCF, with all electrons in x2c-TZVPPall and diffuse functions. The polarisability is the electronic part alone, from the dipole in small static fields."}, "checks_against_measurements": ["On 13 measured peak cross sections of main-group molecules (etchants, CO2 and halides of Si, Ga, Ge and Sn), BEB on Hartree–Fock's levels is off by a mean of 1.54 Å² (20.6%), and it misses the limits that were set beforehand (20% in values, 50% in their differences, and 85% of those with the right sign). Its mean signed error is -9.8%, and its largest is 3.71 Å². Its differences between related molecules are 38% off, and 10 of the 11 that are clearly not zero have the right sign. On those 13, BEB on G₀W₀'s levels is off by 22.7%, and misses the limits too. On 7 more (alcohols, oxides of nitrogen and C2H2), which are too few to judge, the two are off by 12.5% and 20.6%, or 16.1% and 19.5% with a rough value for SiMe4.", "The rates, and the cross sections away from the peak, aren't checked.", "On 240 measured photoelectron bands up to 20 eV, of 50 small closed-shell molecules with no metal (matched in order), G₀W₀ is off by a mean of 0.24 eV (1.6%) and at most 1.0 eV, which passes the limit of 3% that was set beforehand. On 58 measured first bands of closed shells, many with heavy atoms, G₀W₀ is off by a mean of 0.15 eV (1.3%) and at most 0.5 eV, which passes the limit of 3% that was set beforehand. Radicals' aren't checked.", "On 16 measured polarisabilities (of hydrides, halides, three metallocenes and OsO4), ωB97M-V is off by a mean of 0.31 Å³ (3.6%), which passes the limit of 6% that was set beforehand, as do its trends. It had no case like this one, so this counts as unchecked."], "vertical_ionisation_energy_eV": {"ωB97M-V": 10.8, "PBE0-D3(BJ)": 10.59, "r²SCAN-D4": 10.37, "B2GP-PLYP-D3(BJ)": 10.92, "CCSD(T)": 10.98}, "Hartree–Fock_orbitals_[binding_eV,kinetic_eV,electrons]": [[12.4, 51.0, 2, "moved to the ionisation energy"], [12.7, 37.4, 4], [12.9, 24.8, 2], [13.2, 30.1, 2], [13.5, 23.9, 2], [14.1, 29.1, 2], [15.8, 32.0, 2], [16.8, 40.0, 2], [17.1, 35.1, 2], [18.3, 39.2, 2], [25.1, 45.9, 2], [29.5, 32.1, 4], [33.8, 321.4, 4], [34.0, 346.4, 6], [36.8, 104.6, 2], [125.1, 166.7, 6], [181.0, 88.5, 2], [307.0, 436.0, 2], [559.5, 794.5, 2]], "BEB_cross_section_Å²": {"12 eV": 0.0987, "15 eV": 1.13, "20 eV": 3.88, "30 eV": 7.92, "50 eV": 11.5, "70 eV": 12.4, "100 eV": 12.3, "200 eV": 10.1, "500 eV": 6.15, "1000 eV": 3.83}, "its_peak": {"eV": 80, "Å²": 12.5}, "BEB_rate_coefficient_for_Maxwellian_electrons_m³_per_s": {"kT = 2 eV": {"value": 1.5e-16, "with_the_methods'_highest_and_lowest_ionisation_energies": [1.5e-16, 1.7e-16]}, "kT = 3 eV": {"value": 1.6e-15, "with_the_methods'_highest_and_lowest_ionisation_energies": [1.6e-15, 1.7e-15]}, "kT = 5 eV": {"value": 1.3e-14, "with_the_methods'_highest_and_lowest_ionisation_energies": [1.3e-14, 1.3e-14]}, "kT = 10 eV": {"value": 7.7e-14, "with_the_methods'_highest_and_lowest_ionisation_energies": [7.7e-14, 7.9e-14]}}, "on_G₀W₀'s_levels": {"G₀W₀_levels_[binding_eV,kinetic_eV,electrons,make-up]": [[11.2, 55.6, 2, "66% O 2p"], [11.6, 55.9, 2, "57% O 2p"], [12.1, 26.3, 4, "98% Cl 3p"], [12.5, 29.4, 2, "85% Cl 3p"], [12.8, 23.3, 2, "81% Cl 3p"], [13.4, 31.5, 2, "81% Cl 3p"], [14.9, 38.1, 2, "47% Cl 3p, 22% O 2p"], [15.8, 34.5, 4, "44% C 2p, 24% O 2p"], [17.0, 39.0, 2, "32% O 2p"], [22.5, 53.7, 2, "36% C 2s, 31% H 1s"], [25.0, 104.3, 2, "64% Cl 3s, 23% Ga 3d"], [25.4, 114.8, 2, "60% Cl 3s, 27% Ga 3d"], [27.9, 257.9, 4, "74% Ga 3d, 21% Cl 3s"], [27.9, 343.5, 6, "96% Ga 3d"], [31.2, 82.9, 2, "63% O 2s"], [106.9, 165.5, 6, "100% Ga 3p", "DFT's"], [157.8, 87.8, 2, "99% Ga 3s", "DFT's"], [281.0, 435.6, 2, "99% C 1s", "DFT's"], [523.3, 793.9, 2, "100% O 1s", "DFT's"]], "BEB_cross_section_Å²": {"12 eV": 0.0838, "15 eV": 1.55, "20 eV": 4.69, "30 eV": 9.04, "50 eV": 12.7, "70 eV": 13.6, "100 eV": 13.4, "200 eV": 11.0, "500 eV": 6.74, "1000 eV": 4.2}, "its_peak": {"eV": 78, "Å²": 13.7}, "BEB_rate_coefficient_for_Maxwellian_electrons_m³_per_s": {"kT = 2 eV": 2e-16, "kT = 3 eV": 2.1e-15, "kT = 5 eV": 1.6e-14, "kT = 10 eV": 8.9e-14}, "agreement": "Its first level, at 11.16 eV, is 3% above ωB97M-V's vertical ionisation energy. Its peak is 9% above that on Hartree–Fock's levels, and its rate at kT = 3 eV is 27% above theirs."}, "in_ωB97M-V": {"dipole_moment_D": 1.54, "mean_polarisability_Å³": 10.6}, "atoms_in_ωB97X-D3(BJ)_Å": "Ga 0.000 0.000 0.000; Cl -1.125 -0.350 -1.747; Cl -0.960 0.139 1.885; C 2.579 0.403 1.006; O 1.745 0.166 -0.120; H 3.127 1.337 0.853; H 2.016 0.478 1.942; H 3.298 -0.415 1.097", "run_times": ["ωB97X-D3(BJ) relaxations of a neutral species, with its vibrations, and its single points in four functionals and with spin–orbit coupling, and its ions at that structure, its Hartree–Fock orbitals and its dipole in small fields, in PySCF (8 atoms): 490 s on 4 vCPUs (AMD EPYC).", "ωB97X-D3(BJ) single points of a neutral and its cation, with the neutral's Hartree–Fock orbitals and G0W0 levels, in PySCF (8 atoms): 87 s on 4 vCPUs (AMD EPYC)."]}